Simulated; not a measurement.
{"material": "PtSi on InGaP₂(001)", "family": "semiconductors under one contact", "design": {"semiconductor": "InGaP2", "face": "(001)", "contact": "PtSi"}, "name": "PtSi on InGaP₂(001)", "semiconductor": "InGaP2", "semiconductor_face": "(001)", "contact": "PtSi", "contact_structure": "MnP type", "contact_space_group": "Pnma", "spin": "none, so any magnetic order is left out", "terminating_element": null, "segregated_element": null, "method": "Periodic cells of alternating semiconductor and contact, each with two interfaces and its own orientation of the contact, which takes the strain. The learned potential PET-MAD chose each cell's endings and arrangement. Our DFT code then relaxed all but the semiconductor's middle in r²SCAN (PAW, 480 eV). A barrier joins r²SCAN's Fermi level to the bulk's HSE06 band edges through the electrostatic potential in that middle, with spin–orbit coupling in the valence edge. It and the interface energy are means of the cell's two interfaces. The interface energy is against the bulk semiconductor and the strained contact, whose strain energy is the learned potential's, at the chemical potentials given, which are in the middle of any range that is left free, and against the pure element for any added atoms. That with no reservoir has each cell at the potentials that favour it least, of those that the two crystals allow with the difference between the two mixed elements held as given. A relaxation has settled once its forces are under 0.12 eV/Å and the next step promises under 0.03 eV, or once they are under 0.35 eV/Å and two steps have gained under 0.03 eV.", "check_against_measurements": {"summary": "The calculated electron barriers were compared with 84 published values, for cleanly laid metals and a few silicides on 16 semiconductors, and their difference between two semiconductors under one contact was 0.42 eV off (root mean square), or 0.38 eV without two partly finished cases. Diamond, SiC, GaN and ZnO were then set aside, as their barriers had been 0.6 to 1.2 eV off in separate checks of changing the contact, and on the other eleven it was 0.30 eV off, against 0.58 eV for predicting none, with barriers that were 0.16 eV too low on average, and nearly 0.4 eV on ZnS, ZnTe and CdTe. The difference between two contacts on one III–V crystal was worse than predicting none, and so was that between two nitrides or other such compounds on Si or Ge. On Ge, counting a later comparison, six of the seven contacts that were calculated under 0.35 eV measure 0.49 to 0.60. The ordered alloys, InAs, GaSb, AlSb, AlP, BP, BAs, BeTe, CdSe, the polar faces of CdS, compound contacts on any of these but Si and Ge, hole barriers, interface energies and the effect of changing the face are unchecked.", "properties": {"electron barrier": {"bar": "missed, with an error in a change of 0.42 eV, against a bar of 0.40 and 1.50 for predicting no change, once two partly finished cases are counted", "least_change_taken_as_resolved": "0.45 eV"}}, "failed": {"a barrier's change between two contacts on one III–V crystal": "an error in a change of 0.22 eV, against a bar of 0.40 and 0.17 for predicting no change", "a barrier's change between two nitrides or other such compounds on Si or Ge": "an error in a change of 0.36 eV, against a bar of 0.40 and 0.26 for predicting no change"}}, "notes": ["every interface is clean and at 0 K; the search lets the outer 3 to 4 Å of each crystal mix, which for a reactive metal can take up most or all of the contact, as that may be only 11 Å thick", "the search is short and can miss the lowest arrangement, and the barriers have no image lowering or band bending", "the k-mesh is shifted to leave out the zone's centre, so states at a band's very edge aren't sampled; a negative barrier means that the Fermi level lies in the band, and its size is rough", "VASP supplied the band edges' small steps from the k-mesh to the true extrema, and the spin–orbit shift", "the two mixed elements' chemical potentials differ as the energies of formation of InP and GaP do, or as nearly as the contact allows", "InGaP₂ is an ordered crystal, which stands for the alloy with equal parts"], "caution": "Some of these results are doubtful; see the notes after them.", "electron_barrier_eV": 0.99, "hole_barrier_eV": 0.74, "hse06_band_gap_eV": 1.73, "interface_energy_J_per_m2": 0.67, "interface_energy_with_no_reservoir_J_per_m2": 1.41, "values_are": "means over the cells", "cells_without_a_result": 0, "barrier_standard_error_eV": 0.07, "barrier_standard_error_is": "from the 0.14 eV by which such a contact's cells usually scatter", "chemical_potentials_against_the_elements_eV": {"In": -0.35, "Ga": -0.64, "P": -0.35, "Pt": -0.69, "Si": -0.69}, "cells": [{"contact_face": "(001)", "contact_strains_percent": [4.4, 0.8], "area_angstrom2": 64.1, "formula": "Ga16In22P32Pt36Si30", "electron_barrier_eV": 1.02, "hole_barrier_eV": 0.71, "interface_energy_J_per_m2": 0.66, "k_mesh": [6, 2, 1], "largest_force_eV_per_angstrom": 0.095, "relaxation_settled": true, "thickest_mixed_layer_angstrom": 0.0, "contact_atoms": 66, "contact_atoms_over_3.6_angstrom_from_the_semiconductors": 50, "structure_from_the_learned_potential": {"lattice_angstrom": [[4.002, 4.002, 0.0], [-8.004, 8.004, 0.0], [-3.305, -0.702, 41.688]], "species": ["Pt", "Pt", "Pt", "Si", "Si", "Si", "Si", "Si", "Si", "Pt", "Pt", "Pt", "Pt", "Pt", "Pt", "In", "In", "In", "In", "In", "P", "P", "P", "P", "Ga", "Ga", "Ga", "Ga", "P", "P", "P", "P", "In", "In", "In", "In", "P", "P", "P", "P", "Ga", "Ga", "Ga", "Ga", "P", "P", "P", "P", "In", "In", "In", "In", "P", "P", "P", "P", "Ga", "Ga", "Ga", "Ga", "P", "P", "P", "P", "In", "In", "In", "In", "P", "P", "P", "P", "Ga", "Ga", "Ga", "Ga", "P", "P", "P", "P", "In", "In", "In", "In", "In", "Pt", "Pt", "Pt", "Pt", "Pt", "Pt", "Si", "Si", "Si", "Si", "Si", "Si", "Pt", "Pt", "Pt", "Pt", "Pt", "Pt", "Si", "Si", "Si", "Si", "Si", "Si", "Pt", "Pt", "Pt", "Pt", "Pt", "Pt", "Si", "Si", "Si", "Si", "Si", "Si", "Pt", "Pt", "Pt", "Pt", "Pt", "Pt", "Si", "Si", "Si", "Si", "Si", "Si", "Pt", "Pt", "Pt"], "cartesian_positions_angstrom": [[1.48, 4.548, -14.665], [-3.821, 9.824, -14.705], [-1.125, 7.21, -14.563], [1.716, 1.73, -14.045], [-3.517, 7.185, -13.941], [-0.911, 4.49, -13.961], [-1.238, 1.627, -12.895], [-3.866, 4.286, -12.778], [-6.685, 6.746, -12.806], [2.864, 3.113, -12.461], [0.305, 5.816, -12.255], [-2.313, 8.342, -12.04], [0.887, 0.937, -11.974], [-4.476, 6.47, -11.874], [-1.705, 3.775, -11.812], [0.834, 3.444, -10.71], [-4.727, 9.018, -10.72], [-1.935, 6.08, -10.314], [-1.845, 9.688, -9.62], [-2.232, 2.392, -9.628], [0.042, 2.102, -8.496], [-4.037, 9.92, -8.39], [-3.77, 5.96, -8.297], [-0.234, 6.061, -8.239], [0.01, 8.018, -6.925], [-3.984, 7.978, -7.014], [0.013, 0.045, -7.148], [-0.016, 4.001, -7.029], [-2.012, 8.019, -5.676], [-6.018, 7.993, -5.758], [2.022, 4.013, -5.77], [-1.978, 3.986, -5.675], [-2.001, 6.003, -4.164], [-6.003, 6.003, -4.164], [2.001, 2.001, -4.164], [2.001, 6.003, -4.164], [0.0, 6.003, -2.616], [-4.002, 6.003, -2.616], [-4.002, 10.005, -2.616], [0.0, 2.001, -2.616], [0.0, 8.004, -1.308], [-4.002, 8.004, -1.308], [0.0, 0.0, -1.308], [0.0, 4.002, -1.308], [-2.001, 8.004, 0.0], [-6.003, 8.004, 0.0], [2.001, 4.002, 0.0], [-2.001, 4.002, 0.0], [-2.001, 6.003, 1.549], [-6.003, 6.003, 1.549], [2.001, 2.001, 1.549], [2.001, 6.003, 1.549], [0.0, 6.003, 3.098], [-4.002, 6.003, 3.098], [-4.002, 10.005, 3.098], [0.0, 2.001, 3.098], [0.0, 8.004, 4.406], [-4.002, 8.004, 4.406], [0.0, 0.0, 4.406], [0.0, 4.002, 4.406], [-2.008, 8.008, 5.703], [-6.01, 8.033, 5.716], [2.008, 3.963, 5.723], [-1.992, 3.985, 5.7], [-2.004, 5.994, 7.23], [-2.049, 10.026, 7.236], [-1.945, 1.978, 7.243], [1.992, 1.992, 7.339], [0.031, 5.975, 8.728], [-4.034, 6.005, 8.733], [-3.987, 10.008, 8.885], [-0.02, 1.975, 8.911], [-0.011, 7.985, 9.986], [-3.961, 7.951, 10.108], [-0.002, 4.046, 10.124], [3.969, 3.975, 10.276], [-2.07, 4.231, 11.319], [-1.94, 7.737, 11.377], [-5.899, 8.002, 11.493], [1.894, 3.968, 11.595], [-5.656, 5.802, 12.712], [1.645, 6.243, 12.743], [-2.052, 5.909, 13.41], [-4.999, 8.692, 13.825], [0.588, 3.133, 13.8], [0.251, 5.678, 14.918], [-2.438, 8.437, 14.968], [3.088, 3.085, 15.076], [-4.321, 6.282, 15.132], [-1.776, 3.652, 15.346], [0.904, 1.106, 15.562], [-2.726, 10.644, 15.909], [-0.255, 7.839, 15.879], [2.389, 5.198, 16.008], [-0.46, 4.876, 17.063], [-3.159, 7.482, 17.037], [2.29, 2.256, 17.144], [-3.176, 5.092, 17.659], [-5.791, 7.792, 17.792], [-0.525, 2.486, 17.771], [-0.962, 6.879, 18.316], [-3.569, 9.534, 18.285], [1.736, 4.222, 18.378], [-2.516, 3.046, 18.988], [-5.128, 5.686, 18.96], [0.194, 0.395, 18.996], [-2.407, 5.818, 19.959], [-5.008, 8.51, 20.027], [0.251, 3.166, 20.022], [0.454, 5.594, 20.634], [-2.21, 8.258, 20.601], [3.159, 2.914, 20.622], [-1.853, 3.904, 21.266], [-4.479, 6.533, 21.256], [0.844, 1.225, 21.279], [-0.277, 7.676, 21.893], [-2.912, 10.324, 21.888], [2.402, 4.994, 21.882], [-0.346, 4.927, 22.91], [-2.992, 7.595, 22.89], [2.357, 2.243, 22.9], [-3.229, 5.171, 23.529], [-5.867, 7.811, 23.518], [-0.574, 2.498, 23.511], [-0.927, 6.874, 24.173], [-3.58, 9.532, 24.172], [1.755, 4.174, 24.162], [-2.507, 3.072, 24.778], [-5.149, 5.741, 24.827], [0.162, 0.338, 24.747], [-2.382, 5.842, 25.813], [-5.016, 8.46, 25.82], [0.271, 3.14, 25.793], [0.444, 5.586, 26.417], [-2.214, 8.296, 26.47], [3.144, 2.896, 26.487]]}, "structure_relaxed_in_r2scan": {"lattice_angstrom": [[4.002, 4.002, 0.0], [-8.004, 8.004, 0.0], [-3.336, -0.718, 41.659]], "species": ["Pt", "Pt", "Pt", "Si", "Si", "Si", "Si", "Si", "Si", "Pt", "Pt", "Pt", "Pt", "Pt", "Pt", "In", "In", "In", "In", "In", "P", "P", "P", "P", "Ga", "Ga", "Ga", "Ga", "P", "P", "P", "P", "In", "In", "In", "In", "P", "P", "P", "P", "Ga", "Ga", "Ga", "Ga", "P", "P", "P", "P", "In", "In", "In", "In", "P", "P", "P", "P", "Ga", "Ga", "Ga", "Ga", "P", "P", "P", "P", "In", "In", "In", "In", "P", "P", "P", "P", "Ga", "Ga", "Ga", "Ga", "P", "P", "P", "P", "In", "In", "In", "In", "In", "Pt", "Pt", "Pt", "Pt", "Pt", "Pt", "Si", "Si", "Si", "Si", "Si", "Si", "Pt", "Pt", "Pt", "Pt", "Pt", "Pt", "Si", "Si", "Si", "Si", "Si", "Si", "Pt", "Pt", "Pt", "Pt", "Pt", "Pt", "Si", "Si", "Si", "Si", "Si", "Si", "Pt", "Pt", "Pt", "Pt", "Pt", "Pt", "Si", "Si", "Si", "Si", "Si", "Si", "Pt", "Pt", "Pt"], "cartesian_positions_angstrom": [[1.505, 4.563, -14.664], [-3.773, 9.864, -14.666], [-1.106, 7.241, -14.584], [1.755, 1.738, -14.081], [-3.518, 7.098, -13.955], [-0.916, 4.425, -13.968], [-1.299, 1.651, -12.889], [-3.852, 4.322, -12.819], [-6.673, 6.767, -12.756], [2.853, 3.092, -12.432], [0.245, 5.826, -12.288], [-2.336, 8.361, -12.133], [0.839, 0.978, -12.054], [-4.469, 6.46, -11.876], [-1.731, 3.768, -11.837], [0.811, 3.473, -10.713], [-4.74, 9.004, -10.731], [-1.926, 6.046, -10.278], [-1.845, 9.712, -9.637], [-2.202, 2.455, -9.609], [0.063, 2.08, -8.472], [-4.04, 9.92, -8.403], [-3.77, 5.948, -8.286], [-0.214, 6.05, -8.239], [0.002, 8.001, -6.922], [-3.992, 7.976, -7.021], [0.019, 0.04, -7.144], [-0.012, 3.985, -7.022], [-2.017, 8.017, -5.677], [-6.018, 7.992, -5.75], [2.03, 4.014, -5.764], [-1.984, 3.988, -5.674], [-2.001, 6.003, -4.164], [-6.003, 6.003, -4.164], [2.001, 2.001, -4.164], [2.001, 6.003, -4.164], [0.0, 6.003, -2.616], [-4.002, 6.003, -2.616], [-4.002, 10.005, -2.616], [0.0, 2.001, -2.616], [0.0, 8.004, -1.308], [-4.002, 8.004, -1.308], [0.0, 0.0, -1.308], [0.0, 4.002, -1.308], [-2.001, 8.004, 0.0], [-6.003, 8.004, 0.0], [2.001, 4.002, 0.0], [-2.001, 4.002, 0.0], [-2.001, 6.003, 1.549], [-6.003, 6.003, 1.549], [2.001, 2.001, 1.549], [2.001, 6.003, 1.549], [0.0, 6.003, 3.098], [-4.002, 6.003, 3.098], [-4.002, 10.005, 3.098], [0.0, 2.001, 3.098], [0.0, 8.004, 4.406], [-4.002, 8.004, 4.406], [0.0, 0.0, 4.406], [0.0, 4.002, 4.406], [-2.006, 8.009, 5.706], [-6.009, 8.033, 5.719], [2.006, 3.967, 5.725], [-1.992, 3.986, 5.703], [-1.998, 5.994, 7.234], [-2.041, 10.024, 7.24], [-1.945, 1.979, 7.247], [1.998, 1.993, 7.34], [0.034, 5.98, 8.737], [-4.025, 6.01, 8.74], [-3.978, 10.012, 8.881], [-0.016, 1.968, 8.906], [0.009, 7.995, 9.989], [-3.958, 7.96, 10.116], [0.016, 4.036, 10.125], [3.97, 3.972, 10.277], [-2.054, 4.216, 11.33], [-1.926, 7.749, 11.37], [-5.898, 8.022, 11.509], [1.919, 3.946, 11.584], [-5.703, 5.82, 12.733], [1.563, 6.214, 12.724], [-2.026, 5.914, 13.38], [-4.974, 8.716, 13.835], [0.556, 3.17, 13.824], [0.251, 5.719, 14.951], [-2.428, 8.455, 14.976], [3.055, 3.142, 15.149], [-4.327, 6.321, 15.245], [-1.797, 3.736, 15.384], [0.941, 1.127, 15.54], [-2.739, 10.653, 15.868], [-0.294, 7.842, 15.924], [2.372, 5.275, 16.004], [-0.396, 4.897, 17.08], [-3.061, 7.502, 17.06], [2.298, 2.229, 17.181], [-3.198, 5.077, 17.691], [-5.818, 7.758, 17.767], [-0.535, 2.485, 17.771], [-0.993, 6.859, 18.38], [-3.612, 9.491, 18.344], [1.732, 4.206, 18.388], [-2.51, 3.067, 19.004], [-5.146, 5.701, 18.976], [0.187, 0.393, 18.979], [-2.41, 5.793, 19.984], [-5.038, 8.476, 20.014], [0.262, 3.152, 20.012], [0.44, 5.614, 20.63], [-2.232, 8.282, 20.627], [3.142, 2.939, 20.613], [-1.804, 3.866, 21.282], [-4.453, 6.507, 21.259], [0.881, 1.191, 21.262], [-0.277, 7.66, 21.879], [-2.926, 10.322, 21.871], [2.402, 4.98, 21.869], [-0.332, 4.924, 22.909], [-2.999, 7.592, 22.894], [2.351, 2.247, 22.88], [-3.207, 5.128, 23.498], [-5.847, 7.771, 23.496], [-0.55, 2.446, 23.504], [-0.958, 6.887, 24.148], [-3.622, 9.55, 24.14], [1.721, 4.177, 24.138], [-2.5, 3.058, 24.758], [-5.141, 5.73, 24.791], [0.184, 0.357, 24.74], [-2.418, 5.829, 25.777], [-5.047, 8.474, 25.791], [0.264, 3.135, 25.775], [0.446, 5.589, 26.372], [-2.207, 8.306, 26.393], [3.172, 2.933, 26.416]]}}, {"contact_face": "(001)", "contact_strains_percent": [0.8, -6.0], "area_angstrom2": 96.1, "formula": "Ga24In31P49Pt60Si50", "electron_barrier_eV": 1.03, "hole_barrier_eV": 0.7, "interface_energy_J_per_m2": 0.64, "k_mesh": [6, 2, 1], "largest_force_eV_per_angstrom": 0.045, "relaxation_settled": true, "thickest_mixed_layer_angstrom": 0.0, "contact_atoms": 110, "contact_atoms_over_3.6_angstrom_from_the_semiconductors": 81, "structure_from_the_learned_potential": {"lattice_angstrom": [[4.002, 4.002, 0.0], [-12.006, 12.006, 0.0], [-0.475, -0.124, 42.695]], "species": ["Pt", "Pt", "Pt", "Pt", "Pt", "Si", "Si", "Si", "Si", "Si", "Si", "Si", "Si", "Si", "Si", "Pt", "Pt", "Pt", "Pt", "Pt", "Pt", "Pt", "Pt", "Pt", "Pt", "P", "In", "In", "In", "In", "In", "In", "P", "P", "P", "P", "P", "P", "Ga", "Ga", "Ga", "Ga", "Ga", "Ga", "P", "P", "P", "P", "P", "P", "In", "In", "In", "In", "In", "In", "P", "P", "P", "P", "P", "P", "Ga", "Ga", "Ga", "Ga", "Ga", "Ga", "P", "P", "P", "P", "P", "P", "In", "In", "In", "In", "In", "In", "P", "P", "P", "P", "P", "P", "Ga", "Ga", "Ga", "Ga", "Ga", "Ga", "P", "P", "P", "P", "P", "P", "In", "In", "In", "In", "In", "In", "P", "P", "P", "P", "P", "P", "Ga", "Ga", "Ga", "Ga", "Ga", "Ga", "P", "P", "P", "P", "P", "P", "In", "In", "In", "In", "In", "In", "In", "Pt", "Pt", "Pt", "Pt", "Pt", "Pt", "Pt", "Pt", "Pt", "Pt", "Si", "Si", "Si", "Si", "Si", "Si", "Si", "Si", "Si", "Si", "Pt", "Pt", "Pt", "Pt", "Pt", "Pt", "Pt", "Pt", "Pt", "Pt", "Si", "Si", "Si", "Si", "Si", "Si", "Si", "Si", "Si", "Si", "Pt", "Pt", "Pt", "Pt", "Pt", "Pt", "Pt", "Pt", "Pt", "Pt", "Si", "Si", "Si", "Si", "Si", "Si", "Si", "Si", "Si", "Si", "Pt", "Pt", "Pt", "Pt", "Pt", "Pt", "Pt", "Pt", "Pt", "Pt", "Si", "Si", "Si", "Si", "Si", "Si", "Si", "Si", "Si", "Si", "Pt", "Pt", "Pt", "Pt", "Pt"], "cartesian_positions_angstrom": [[-6.746, 9.037, -15.007], [-1.822, 4.285, -14.924], [-4.221, 6.665, -14.966], [0.56, 1.897, -14.834], [-9.098, 11.585, -14.798], [-2.746, 10.54, -14.198], [-0.293, 8.226, -14.06], [2.058, 5.79, -14.046], [-5.227, 12.935, -14.06], [-7.552, 15.437, -13.952], [-5.566, 10.163, -13.266], [-0.66, 5.56, -13.066], [-3.065, 7.907, -13.15], [-7.81, 12.672, -12.835], [1.101, 2.486, -12.544], [-5.427, 7.755, -12.662], [-7.939, 10.239, -12.579], [-3.017, 5.538, -12.507], [-1.121, 3.242, -12.315], [-10.135, 12.284, -12.096], [1.322, 4.787, -12.072], [-8.562, 14.737, -11.949], [-3.576, 9.977, -12.035], [-1.099, 7.637, -11.907], [-5.676, 12.05, -11.802], [-7.245, 8.32, -11.213], [-10.051, 10.22, -10.174], [-1.817, 9.502, -9.971], [-2.068, 6.029, -9.938], [-1.887, 2.192, -9.94], [-10.0, 13.699, -9.766], [-6.102, 10.346, -9.747], [-3.935, 9.968, -8.41], [0.024, 5.969, -8.419], [-7.935, 14.015, -8.353], [-8.157, 10.108, -8.31], [-3.993, 5.997, -8.291], [0.007, 1.994, -8.282], [-7.997, 8.026, -7.096], [-8.003, 12.039, -6.977], [-3.989, 3.959, -7.033], [-4.021, 8.035, -7.014], [-0.015, -0.022, -7.01], [0.04, 4.023, -7.021], [-5.977, 12.0, -5.721], [-10.019, 12.019, -5.698], [-1.994, 7.997, -5.724], [-6.025, 8.008, -5.729], [2.009, 4.0, -5.699], [-1.984, 3.997, -5.729], [-6.003, 10.005, -4.164], [-10.005, 10.005, -4.164], [-2.001, 6.003, -4.164], [-6.003, 6.003, -4.164], [-10.005, 14.007, -4.164], [-2.001, 2.001, -4.164], [-4.002, 10.005, -2.616], [-8.004, 10.005, -2.616], [0.0, 6.003, -2.616], [-4.002, 6.003, -2.616], [-8.004, 14.007, -2.616], [0.0, 2.001, -2.616], [-8.004, 8.004, -1.308], [-8.004, 12.006, -1.308], [-4.002, 4.002, -1.308], [-4.002, 8.004, -1.308], [0.0, 0.0, -1.308], [0.0, 4.002, -1.308], [-6.003, 12.006, 0.0], [-10.005, 12.006, 0.0], [-2.001, 8.004, 0.0], [-6.003, 8.004, 0.0], [2.001, 4.002, 0.0], [-2.001, 4.002, 0.0], [-6.003, 10.005, 1.549], [-10.005, 10.005, 1.549], [-2.001, 6.003, 1.549], [-6.003, 6.003, 1.549], [-10.005, 14.007, 1.549], [-2.001, 2.001, 1.549], [-4.002, 10.005, 3.098], [-8.004, 10.005, 3.098], [0.0, 6.003, 3.098], [-4.002, 6.003, 3.098], [-8.004, 14.007, 3.098], [0.0, 2.001, 3.098], [-8.004, 8.004, 4.406], [-8.004, 12.006, 4.406], [-4.002, 4.002, 4.406], [-4.002, 8.004, 4.406], [0.0, 0.0, 4.406], [0.0, 4.002, 4.406], [-6.003, 11.998, 5.736], [-9.998, 12.004, 5.715], [-2.006, 7.994, 5.709], [-6.006, 8.019, 5.726], [2.005, 3.986, 5.696], [-2.002, 3.992, 5.688], [-1.988, 1.992, 7.226], [-1.995, 5.979, 7.245], [-2.022, 10.002, 7.248], [1.993, 2.001, 7.267], [-9.989, 10.013, 7.277], [-6.022, 10.006, 7.315], [-4.01, 5.937, 8.763], [0.024, 5.923, 8.764], [-8.003, 14.067, 8.801], [-0.019, 2.034, 8.8], [-3.995, 9.999, 8.853], [-8.023, 10.008, 8.899], [0.044, 7.905, 10.042], [-3.966, 7.93, 10.062], [-8.001, 12.09, 10.114], [3.92, 4.07, 10.124], [0.02, 3.989, 10.18], [-4.012, 11.981, 10.228], [-1.963, 7.741, 11.32], [-10.044, 12.209, 11.35], [-2.026, 3.989, 11.415], [-5.911, 7.935, 11.432], [-6.068, 12.042, 11.525], [2.001, 3.993, 11.546], [-5.743, 5.759, 12.732], [-10.2, 10.255, 12.849], [1.826, 6.085, 13.087], [-2.118, 5.884, 13.168], [-9.962, 13.94, 13.234], [-5.091, 8.726, 13.711], [-7.152, 11.225, 13.746], [-7.72, 13.695, 14.942], [-0.147, 6.015, 15.003], [-4.243, 6.276, 15.018], [-2.736, 8.756, 15.073], [2.209, 3.903, 15.108], [-4.777, 10.947, 15.22], [-0.048, 2.202, 15.181], [-9.277, 11.246, 15.494], [-7.139, 9.2, 15.595], [-2.262, 4.182, 15.585], [-11.498, 11.998, 15.67], [-6.415, 6.963, 15.78], [-0.682, 8.066, 16.055], [-5.626, 12.961, 16.142], [1.751, 5.836, 16.33], [-8.25, 12.771, 17.09], [-3.496, 7.798, 17.093], [1.392, 3.01, 17.122], [-1.011, 5.451, 17.16], [-5.803, 10.304, 17.233], [-3.602, 5.391, 17.901], [-10.733, 12.544, 17.914], [-5.93, 7.746, 17.982], [-1.017, 3.001, 18.013], [-8.358, 10.166, 18.023], [-6.404, 12.2, 18.619], [-8.778, 14.548, 18.705], [0.94, 4.985, 18.641], [-1.54, 7.336, 18.603], [-3.97, 9.712, 18.691], [-7.899, 8.186, 19.332], [-10.317, 10.645, 19.353], [-0.618, 0.982, 19.344], [-3.06, 3.459, 19.321], [-5.517, 5.808, 19.315], [-7.647, 10.886, 20.255], [-10.018, 13.276, 20.27], [-0.368, 3.7, 20.279], [-2.823, 6.08, 20.209], [-5.244, 8.489, 20.284], [-5.168, 10.999, 21.04], [-7.532, 13.374, 21.06], [2.092, 3.795, 21.07], [-0.29, 6.176, 21.013], [-2.713, 8.545, 21.026], [-7.162, 8.98, 21.701], [-9.551, 11.38, 21.706], [0.097, 1.774, 21.696], [-2.312, 4.186, 21.66], [-4.736, 6.554, 21.652], [-5.634, 12.891, 22.472], [-8.008, 15.293, 22.479], [1.609, 5.712, 22.452], [-0.804, 8.069, 22.428], [-3.238, 10.468, 22.415], [-5.894, 10.238, 23.342], [-8.271, 12.65, 23.343], [1.364, 3.048, 23.353], [-1.035, 5.44, 23.308], [-3.457, 7.819, 23.306], [-8.394, 10.171, 24.112], [-10.743, 12.569, 24.134], [-1.118, 2.962, 24.099], [-3.53, 5.341, 24.053], [-5.963, 7.725, 24.054], [-6.38, 12.149, 24.768], [-8.732, 14.552, 24.774], [0.862, 4.974, 24.75], [-1.532, 7.346, 24.726], [-3.963, 9.728, 24.724], [-7.906, 8.203, 25.45], [-10.274, 10.673, 25.601], [-0.649, 1.054, 25.536], [-3.035, 3.441, 25.517], [-5.448, 5.813, 25.477], [-7.686, 10.934, 26.44], [-9.997, 13.363, 26.49], [-0.317, 3.704, 26.466], [-2.778, 6.06, 26.366], [-5.227, 8.459, 26.362], [-5.178, 10.917, 27.122], [-7.537, 13.411, 27.213], [2.13, 3.808, 27.154], [-0.317, 6.191, 27.167], [-2.691, 8.522, 27.128]]}, "structure_relaxed_in_r2scan": {"lattice_angstrom": [[4.002, 4.002, 0.0], [-12.006, 12.006, 0.0], [-0.496, -0.028, 42.641]], "species": ["Pt", "Pt", "Pt", "Pt", "Pt", "Si", "Si", "Si", "Si", "Si", "Si", "Si", "Si", "Si", "Si", "Pt", "Pt", "Pt", "Pt", "Pt", "Pt", "Pt", "Pt", "Pt", "Pt", "P", "In", "In", "In", "In", "In", "In", "P", "P", "P", "P", "P", "P", "Ga", "Ga", "Ga", "Ga", "Ga", "Ga", "P", "P", "P", "P", "P", "P", "In", "In", "In", "In", "In", "In", "P", "P", "P", "P", "P", "P", "Ga", "Ga", "Ga", "Ga", "Ga", "Ga", "P", "P", "P", "P", "P", "P", "In", "In", "In", "In", "In", "In", "P", "P", "P", "P", "P", "P", "Ga", "Ga", "Ga", "Ga", "Ga", "Ga", "P", "P", "P", "P", "P", "P", "In", "In", "In", "In", "In", "In", "P", "P", "P", "P", "P", "P", "Ga", "Ga", "Ga", "Ga", "Ga", "Ga", "P", "P", "P", "P", "P", "P", "In", "In", "In", "In", "In", "In", "In", "Pt", "Pt", "Pt", "Pt", "Pt", "Pt", "Pt", "Pt", "Pt", "Pt", "Si", "Si", "Si", "Si", "Si", "Si", "Si", "Si", "Si", "Si", "Pt", "Pt", "Pt", "Pt", "Pt", "Pt", "Pt", "Pt", "Pt", "Pt", "Si", "Si", "Si", "Si", "Si", "Si", "Si", "Si", "Si", "Si", "Pt", "Pt", "Pt", "Pt", "Pt", "Pt", "Pt", "Pt", "Pt", "Pt", "Si", "Si", "Si", "Si", "Si", "Si", "Si", "Si", "Si", "Si", "Pt", "Pt", "Pt", "Pt", "Pt", "Pt", "Pt", "Pt", "Pt", "Pt", "Si", "Si", "Si", "Si", "Si", "Si", "Si", "Si", "Si", "Si", "Pt", "Pt", "Pt", "Pt", "Pt"], "cartesian_positions_angstrom": [[-6.71, 9.001, -14.984], [-1.84, 4.221, -14.897], [-4.208, 6.621, -14.972], [0.638, 1.826, -14.807], [-9.084, 11.51, -14.791], [-2.706, 10.51, -14.208], [-0.276, 8.177, -14.064], [2.055, 5.755, -14.001], [-5.174, 12.88, -14.08], [-7.546, 15.338, -13.975], [-5.548, 10.17, -13.247], [-0.69, 5.542, -13.089], [-3.056, 7.897, -13.169], [-7.813, 12.646, -12.905], [1.016, 2.475, -12.475], [-5.409, 7.763, -12.672], [-7.925, 10.205, -12.56], [-3.055, 5.542, -12.495], [-1.175, 3.21, -12.262], [-10.202, 12.315, -12.165], [1.248, 4.767, -12.013], [-8.571, 14.673, -11.982], [-3.528, 9.96, -12.053], [-1.099, 7.624, -11.92], [-5.712, 12.081, -11.835], [-7.206, 8.322, -11.194], [-10.042, 10.204, -10.156], [-1.829, 9.394, -9.914], [-2.097, 5.968, -9.964], [-1.836, 2.103, -9.893], [-10.005, 13.851, -9.782], [-6.136, 10.394, -9.756], [-3.959, 9.976, -8.431], [0.017, 5.976, -8.433], [-7.93, 14.028, -8.345], [-8.165, 10.124, -8.303], [-3.998, 6.004, -8.284], [0.038, 1.998, -8.241], [-7.997, 8.03, -7.107], [-8.004, 12.046, -6.975], [-3.994, 3.967, -7.035], [-4.03, 8.044, -7.02], [-0.001, -0.025, -6.992], [0.033, 4.042, -7.016], [-5.974, 12.004, -5.724], [-10.01, 12.02, -5.688], [-2.004, 7.996, -5.726], [-6.028, 8.013, -5.731], [2.007, 4.007, -5.698], [-1.99, 3.997, -5.728], [-6.003, 10.005, -4.164], [-10.005, 10.005, -4.164], [-2.001, 6.003, -4.164], [-6.003, 6.003, -4.164], [-10.005, 14.007, -4.164], [-2.001, 2.001, -4.164], [-4.002, 10.005, -2.616], [-8.004, 10.005, -2.616], [0.0, 6.003, -2.616], [-4.002, 6.003, -2.616], [-8.004, 14.007, -2.616], [0.0, 2.001, -2.616], [-8.004, 8.004, -1.308], [-8.004, 12.006, -1.308], [-4.002, 4.002, -1.308], [-4.002, 8.004, -1.308], [0.0, 0.0, -1.308], [0.0, 4.002, -1.308], [-6.003, 12.006, 0.0], [-10.005, 12.006, 0.0], [-2.001, 8.004, 0.0], [-6.003, 8.004, 0.0], [2.001, 4.002, 0.0], [-2.001, 4.002, 0.0], [-6.003, 10.005, 1.549], [-10.005, 10.005, 1.549], [-2.001, 6.003, 1.549], [-6.003, 6.003, 1.549], [-10.005, 14.007, 1.549], [-2.001, 2.001, 1.549], [-4.002, 10.005, 3.098], [-8.004, 10.005, 3.098], [0.0, 6.003, 3.098], [-4.002, 6.003, 3.098], [-8.004, 14.007, 3.098], [0.0, 2.001, 3.098], [-8.004, 8.004, 4.406], [-8.004, 12.006, 4.406], [-4.002, 4.002, 4.406], [-4.002, 8.004, 4.406], [0.0, 0.0, 4.406], [0.0, 4.002, 4.406], [-6.006, 11.998, 5.739], [-9.998, 11.996, 5.718], [-2.005, 7.99, 5.708], [-6.006, 8.017, 5.725], [2.007, 3.975, 5.704], [-2.001, 3.985, 5.688], [-1.978, 1.984, 7.228], [-1.991, 5.971, 7.241], [-2.016, 9.996, 7.246], [2.002, 1.983, 7.279], [-9.993, 10.008, 7.29], [-6.015, 10.002, 7.318], [-4.005, 5.932, 8.76], [0.029, 5.904, 8.752], [-8.002, 14.047, 8.83], [-0.013, 2.005, 8.812], [-3.984, 9.986, 8.853], [-8.018, 9.988, 8.904], [0.043, 7.892, 10.012], [-3.958, 7.918, 10.072], [-7.996, 12.058, 10.134], [3.905, 4.05, 10.157], [0.024, 3.971, 10.176], [-3.987, 11.96, 10.224], [-1.943, 7.712, 11.305], [-10.051, 12.194, 11.372], [-2.028, 3.95, 11.38], [-5.9, 7.921, 11.465], [-6.033, 11.993, 11.533], [1.974, 3.972, 11.582], [-5.738, 5.722, 12.738], [-10.255, 10.21, 12.823], [1.723, 6.094, 13.092], [-2.071, 5.812, 13.121], [-9.995, 13.901, 13.278], [-5.033, 8.7, 13.742], [-7.113, 11.171, 13.749], [-7.672, 13.604, 14.969], [-0.226, 6.127, 15.051], [-4.185, 6.291, 15.038], [-2.663, 8.745, 15.107], [2.207, 3.905, 15.096], [-4.752, 10.946, 15.291], [-0.021, 2.129, 15.324], [-9.274, 11.211, 15.441], [-7.087, 9.173, 15.617], [-2.238, 4.176, 15.535], [-11.5, 11.904, 15.628], [-6.345, 6.958, 15.796], [-0.66, 8.119, 16.176], [-5.611, 12.953, 16.205], [1.707, 5.839, 16.3], [-8.28, 12.747, 17.102], [-3.517, 7.797, 17.108], [1.358, 3.058, 17.124], [-1.041, 5.468, 17.184], [-5.827, 10.294, 17.278], [-3.51, 5.395, 17.927], [-10.753, 12.534, 17.869], [-5.972, 7.766, 18.012], [-1.072, 3.046, 17.978], [-8.361, 10.208, 18.013], [-6.402, 12.219, 18.614], [-8.819, 14.571, 18.651], [0.92, 4.986, 18.643], [-1.541, 7.384, 18.642], [-3.982, 9.708, 18.677], [-7.902, 8.237, 19.342], [-10.328, 10.681, 19.332], [-0.635, 1.019, 19.302], [-3.063, 3.456, 19.338], [-5.494, 5.828, 19.304], [-7.656, 10.914, 20.259], [-10.025, 13.306, 20.235], [-0.387, 3.698, 20.258], [-2.812, 6.101, 20.229], [-5.254, 8.507, 20.295], [-5.173, 11.03, 21.012], [-7.544, 13.399, 21.028], [2.076, 3.818, 21.062], [-0.287, 6.18, 21.026], [-2.734, 8.573, 21.032], [-7.164, 9.027, 21.716], [-9.557, 11.42, 21.685], [0.104, 1.793, 21.668], [-2.3, 4.195, 21.661], [-4.724, 6.57, 21.645], [-5.639, 12.93, 22.433], [-8.023, 15.312, 22.441], [1.609, 5.719, 22.448], [-0.81, 8.084, 22.402], [-3.245, 10.504, 22.381], [-5.889, 10.271, 23.325], [-8.281, 12.689, 23.323], [1.347, 3.072, 23.342], [-1.039, 5.454, 23.314], [-3.459, 7.845, 23.299], [-8.416, 10.21, 24.084], [-10.754, 12.588, 24.078], [-1.128, 2.967, 24.076], [-3.526, 5.353, 24.012], [-5.958, 7.746, 24.004], [-6.384, 12.181, 24.728], [-8.745, 14.596, 24.763], [0.856, 4.986, 24.755], [-1.534, 7.373, 24.712], [-3.96, 9.764, 24.697], [-7.89, 8.245, 25.405], [-10.287, 10.704, 25.554], [-0.649, 1.072, 25.523], [-3.043, 3.46, 25.488], [-5.45, 5.845, 25.427], [-7.682, 10.967, 26.407], [-10.006, 13.377, 26.433], [-0.345, 3.711, 26.473], [-2.791, 6.08, 26.329], [-5.242, 8.501, 26.319], [-5.152, 10.966, 27.072], [-7.532, 13.427, 27.167], [2.119, 3.872, 27.18], [-0.332, 6.217, 27.15], [-2.693, 8.573, 27.098]]}}, {"contact_face": "(100)", "contact_strains_percent": [4.4, -4.8], "area_angstrom2": 64.1, "formula": "Ga16In16P34Pt30Si24", "electron_barrier_eV": 0.88, "hole_barrier_eV": 0.85, "interface_energy_J_per_m2": 0.79, "rough_electron_barriers_at_the_semiconductors_upper_and_lower_faces_from_the_field_in_its_middle_eV": [0.72, 1.04], "k_mesh": [6, 2, 1], "largest_force_eV_per_angstrom": 0.084, "relaxation_settled": true, "thickest_mixed_layer_angstrom": 0.0, "contact_atoms": 54, "contact_atoms_over_3.6_angstrom_from_the_semiconductors": 34, "structure_from_the_learned_potential": {"lattice_angstrom": [[4.002, 4.002, 0.0], [-8.004, 8.004, 0.0], [1.69, 0.669, 36.509]], "species": ["Pt", "Pt", "Pt", "Pt", "Pt", "Pt", "Si", "Si", "Si", "Si", "Si", "Si", "Pt", "Pt", "Pt", "Pt", "Pt", "Pt", "P", "P", "In", "In", "In", "In", "P", "P", "P", "P", "Ga", "Ga", "Ga", "Ga", "P", "P", "P", "P", "In", "In", "In", "In", "P", "P", "P", "P", "Ga", "Ga", "Ga", "Ga", "P", "P", "P", "P", "In", "In", "In", "In", "P", "P", "P", "P", "Ga", "Ga", "Ga", "Ga", "P", "P", "P", "P", "In", "In", "In", "In", "P", "P", "P", "P", "Ga", "Ga", "Ga", "Ga", "P", "P", "P", "P", "Pt", "Pt", "Pt", "Pt", "Pt", "Pt", "Si", "Si", "Si", "Si", "Si", "Si", "Pt", "Pt", "Pt", "Pt", "Pt", "Pt", "Si", "Si", "Si", "Si", "Si", "Si", "Pt", "Pt", "Pt", "Pt", "Pt", "Pt", "Si", "Si", "Si", "Si", "Si", "Si"], "cartesian_positions_angstrom": [[-4.711, 7.161, -15.174], [0.656, 1.859, -15.226], [0.783, 4.756, -15.141], [-2.063, 4.505, -15.068], [-4.474, 10.071, -15.126], [-1.854, 7.336, -14.967], [2.948, 4.43, -14.183], [-2.355, 9.568, -14.085], [0.262, 7.074, -13.876], [-5.673, 9.159, -13.226], [-0.455, 3.926, -13.171], [-3.069, 6.435, -12.927], [-5.357, 6.949, -12.482], [-4.222, 10.896, -12.473], [1.256, 5.408, -12.404], [0.136, 1.75, -12.427], [-1.53, 8.05, -12.227], [-2.53, 4.246, -12.123], [1.697, 3.307, -11.497], [-6.8, 8.002, -10.952], [-1.9, 6.084, -10.16], [-2.008, 2.478, -10.044], [-1.831, 9.528, -10.001], [-6.002, 9.98, -9.372], [-3.891, 6.007, -8.427], [0.012, 6.039, -8.428], [-3.796, 9.935, -8.282], [-0.19, 2.055, -8.232], [0.024, 8.019, -7.089], [-3.965, 7.932, -7.012], [-0.004, -0.008, -6.994], [-0.035, 4.088, -7.014], [-1.959, 7.997, -5.719], [-5.986, 8.006, -5.721], [1.981, 3.991, -5.717], [-2.023, 4.018, -5.706], [-2.001, 6.003, -4.164], [-6.003, 6.003, -4.164], [2.001, 2.001, -4.164], [2.001, 6.003, -4.164], [0.0, 6.003, -2.616], [-4.002, 6.003, -2.616], [-4.002, 10.005, -2.616], [0.0, 2.001, -2.616], [0.0, 8.004, -1.308], [-4.002, 8.004, -1.308], [0.0, 0.0, -1.308], [0.0, 4.002, -1.308], [-2.001, 8.004, 0.0], [-6.003, 8.004, 0.0], [2.001, 4.002, 0.0], [-2.001, 4.002, 0.0], [-2.001, 6.003, 1.549], [-6.003, 6.003, 1.549], [2.001, 2.001, 1.549], [2.001, 6.003, 1.549], [0.0, 6.003, 3.098], [-4.002, 6.003, 3.098], [-4.002, 10.005, 3.098], [0.0, 2.001, 3.098], [0.0, 8.004, 4.406], [-4.002, 8.004, 4.406], [0.0, 0.0, 4.406], [0.0, 4.002, 4.406], [-2.009, 8.001, 5.738], [-5.99, 7.964, 5.716], [2.013, 3.975, 5.714], [-2.017, 4.051, 5.69], [-2.004, 2.034, 7.172], [-5.941, 9.958, 7.258], [-2.08, 6.007, 7.305], [-5.988, 5.989, 7.31], [-0.002, 2.029, 8.693], [0.002, 6.026, 8.729], [-3.966, 9.942, 8.884], [-4.042, 5.995, 8.974], [0.097, 4.048, 9.995], [3.817, 4.034, 10.0], [0.001, 7.918, 10.183], [-4.181, 7.99, 10.337], [-6.28, 8.5, 11.247], [-1.864, 3.739, 11.25], [1.983, 4.149, 11.483], [-1.56, 7.206, 11.962], [-3.692, 7.619, 12.824], [1.667, 2.232, 12.849], [-1.386, 2.105, 12.893], [-1.207, 5.078, 13.01], [-4.027, 4.736, 13.067], [-6.486, 7.433, 13.244], [-2.201, 9.181, 13.804], [3.246, 3.831, 13.768], [0.505, 6.536, 13.873], [0.067, 3.068, 14.592], [-2.658, 5.723, 14.837], [-5.147, 8.397, 14.861], [2.331, 2.549, 15.672], [-2.944, 7.883, 15.739], [-0.318, 5.17, 15.692], [2.562, 5.402, 15.696], [-0.111, 8.04, 15.882], [-2.768, 10.75, 15.9], [0.687, 1.008, 16.68], [-1.933, 3.638, 16.693], [-4.615, 6.308, 16.758], [1.198, 4.515, 17.56], [-1.46, 7.158, 17.688], [-4.166, 9.834, 17.627], [1.57, 2.363, 18.494], [-1.064, 4.994, 18.546], [-3.743, 7.68, 18.543], [-1.277, 2.148, 18.585], [-3.916, 4.806, 18.708], [-6.61, 7.486, 18.632], [3.234, 3.892, 19.511], [0.586, 6.512, 19.609], [-2.081, 9.195, 19.571], [0.058, 3.065, 20.441], [-2.586, 5.651, 20.539], [-5.236, 8.371, 20.444]]}, "structure_relaxed_in_r2scan": {"lattice_angstrom": [[4.002, 4.002, 0.0], [-8.004, 8.004, 0.0], [1.643, 0.695, 36.486]], "species": ["Pt", "Pt", "Pt", "Pt", "Pt", "Pt", "Si", "Si", "Si", "Si", "Si", "Si", "Pt", "Pt", "Pt", "Pt", "Pt", "Pt", "P", "P", "In", "In", "In", "In", "P", "P", "P", "P", "Ga", "Ga", "Ga", "Ga", "P", "P", "P", "P", "In", "In", "In", "In", "P", "P", "P", "P", "Ga", "Ga", "Ga", "Ga", "P", "P", "P", "P", "In", "In", "In", "In", "P", "P", "P", "P", "Ga", "Ga", "Ga", "Ga", "P", "P", "P", "P", "In", "In", "In", "In", "P", "P", "P", "P", "Ga", "Ga", "Ga", "Ga", "P", "P", "P", "P", "Pt", "Pt", "Pt", "Pt", "Pt", "Pt", "Si", "Si", "Si", "Si", "Si", "Si", "Pt", "Pt", "Pt", "Pt", "Pt", "Pt", "Si", "Si", "Si", "Si", "Si", "Si", "Pt", "Pt", "Pt", "Pt", "Pt", "Pt", "Si", "Si", "Si", "Si", "Si", "Si"], "cartesian_positions_angstrom": [[-4.65, 7.121, -15.164], [0.71, 1.811, -15.242], [0.86, 4.738, -15.11], [-1.994, 4.479, -15.069], [-4.401, 10.049, -15.15], [-1.766, 7.344, -14.963], [2.996, 4.42, -14.153], [-2.307, 9.566, -14.082], [0.347, 7.06, -13.907], [-5.658, 9.19, -13.249], [-0.409, 3.926, -13.156], [-3.075, 6.462, -13.019], [-5.327, 6.998, -12.491], [-4.229, 10.9, -12.476], [1.242, 5.43, -12.382], [0.162, 1.748, -12.463], [-1.516, 8.03, -12.236], [-2.508, 4.307, -12.182], [1.691, 3.322, -11.443], [-6.777, 7.95, -10.933], [-1.943, 6.048, -10.145], [-2.027, 2.514, -10.056], [-1.898, 9.464, -9.997], [-6.046, 9.969, -9.359], [-3.936, 6.008, -8.427], [-0.002, 6.054, -8.427], [-3.836, 9.919, -8.274], [-0.23, 2.046, -8.228], [0.0, 8.022, -7.084], [-3.998, 7.923, -7.0], [-0.034, -0.018, -6.993], [-0.051, 4.089, -7.021], [-1.983, 7.997, -5.714], [-6.015, 8.006, -5.713], [1.959, 3.99, -5.713], [-2.034, 4.021, -5.706], [-2.001, 6.003, -4.164], [-6.003, 6.003, -4.164], [2.001, 2.001, -4.164], [2.001, 6.003, -4.164], [0.0, 6.003, -2.616], [-4.002, 6.003, -2.616], [-4.002, 10.005, -2.616], [0.0, 2.001, -2.616], [0.0, 8.004, -1.308], [-4.002, 8.004, -1.308], [0.0, 0.0, -1.308], [0.0, 4.002, -1.308], [-2.001, 8.004, 0.0], [-6.003, 8.004, 0.0], [2.001, 4.002, 0.0], [-2.001, 4.002, 0.0], [-2.001, 6.003, 1.549], [-6.003, 6.003, 1.549], [2.001, 2.001, 1.549], [2.001, 6.003, 1.549], [0.0, 6.003, 3.098], [-4.002, 6.003, 3.098], [-4.002, 10.005, 3.098], [0.0, 2.001, 3.098], [0.0, 8.004, 4.406], [-4.002, 8.004, 4.406], [0.0, 0.0, 4.406], [0.0, 4.002, 4.406], [-2.011, 8.007, 5.743], [-5.991, 7.968, 5.719], [2.014, 3.977, 5.718], [-2.018, 4.066, 5.69], [-2.002, 2.048, 7.163], [-5.923, 9.956, 7.268], [-2.081, 6.016, 7.32], [-5.994, 5.996, 7.324], [-0.001, 2.037, 8.68], [0.014, 6.043, 8.728], [-3.964, 9.95, 8.916], [-4.047, 5.994, 8.989], [0.138, 4.05, 9.967], [3.804, 4.06, 10.008], [0.005, 7.928, 10.197], [-4.192, 7.981, 10.36], [-6.294, 8.497, 11.226], [-1.827, 3.764, 11.208], [1.974, 4.165, 11.508], [-1.533, 7.198, 11.948], [-3.661, 7.616, 12.807], [1.72, 2.244, 12.874], [-1.446, 2.147, 12.858], [-1.199, 5.061, 12.991], [-4.054, 4.72, 13.111], [-6.472, 7.404, 13.208], [-2.213, 9.171, 13.843], [3.292, 3.821, 13.824], [0.499, 6.545, 13.919], [0.082, 3.027, 14.591], [-2.651, 5.716, 14.848], [-5.178, 8.368, 14.871], [2.338, 2.522, 15.682], [-2.976, 7.871, 15.75], [-0.304, 5.131, 15.679], [2.59, 5.379, 15.655], [-0.106, 8.037, 15.894], [-2.756, 10.736, 15.887], [0.698, 0.998, 16.701], [-1.924, 3.615, 16.697], [-4.621, 6.296, 16.806], [1.2, 4.525, 17.534], [-1.47, 7.169, 17.672], [-4.174, 9.828, 17.598], [1.573, 2.383, 18.492], [-1.071, 5.016, 18.535], [-3.736, 7.691, 18.551], [-1.307, 2.168, 18.574], [-3.934, 4.81, 18.7], [-6.634, 7.48, 18.615], [3.227, 3.931, 19.517], [0.572, 6.521, 19.606], [-2.084, 9.194, 19.565], [0.065, 3.067, 20.391], [-2.562, 5.651, 20.49], [-5.229, 8.366, 20.396]]}}, {"contact_face": "(001)", "contact_strains_percent": [-0.9, -4.4], "area_angstrom2": 96.1, "formula": "Ga24In32P48Pt50Si40", "electron_barrier_eV": 1.03, "hole_barrier_eV": 0.71, "interface_energy_J_per_m2": 0.59, "rough_electron_barriers_at_the_semiconductors_upper_and_lower_faces_from_the_field_in_its_middle_eV": [1.08, 0.97], "k_mesh": [4, 4, 1], "largest_force_eV_per_angstrom": 0.079, "relaxation_settled": true, "thickest_mixed_layer_angstrom": 0.0, "contact_atoms": 90, "contact_atoms_over_3.6_angstrom_from_the_semiconductors": 62, "structure_from_the_learned_potential": {"lattice_angstrom": [[4.002, 8.004, 0.0], [-8.004, 8.004, 0.0], [-0.077, -0.214, 39.782]], "species": ["Pt", "Pt", "Pt", "Pt", "Pt", "Si", "Si", "Si", "Si", "Si", "Si", "Si", "Si", "Si", "Si", "Pt", "Pt", "Pt", "Pt", "Pt", "Pt", "Pt", "Pt", "Pt", "Pt", "In", "In", "In", "In", "In", "In", "In", "P", "P", "P", "P", "P", "P", "Ga", "Ga", "Ga", "Ga", "Ga", "Ga", "P", "P", "P", "P", "P", "P", "In", "In", "In", "In", "In", "In", "P", "P", "P", "P", "P", "P", "Ga", "Ga", "Ga", "Ga", "Ga", "Ga", "P", "P", "P", "P", "P", "P", "In", "In", "In", "In", "In", "In", "P", "P", "P", "P", "P", "P", "Ga", "Ga", "Ga", "Ga", "Ga", "Ga", "P", "P", "P", "P", "P", "P", "In", "In", "In", "In", "In", "In", "P", "P", "P", "P", "P", "P", "Ga", "Ga", "Ga", "Ga", "Ga", "Ga", "P", "P", "P", "P", "P", "P", "In", "In", "In", "In", "In", "In", "In", "Pt", "Pt", "Pt", "Pt", "Pt", "Pt", "Pt", "Pt", "Pt", "Pt", "Si", "Si", "Si", "Si", "Si", "Si", "Si", "Si", "Si", "Si", "Pt", "Pt", "Pt", "Pt", "Pt", "Pt", "Pt", "Pt", "Pt", "Pt", "Si", "Si", "Si", "Si", "Si", "Si", "Si", "Si", "Si", "Si", "Pt", "Pt", "Pt", "Pt", "Pt", "Pt", "Pt", "Pt", "Pt", "Pt", "Si", "Si", "Si", "Si", "Si", "Si", "Si", "Si", "Si", "Si", "Pt", "Pt", "Pt", "Pt", "Pt"], "cartesian_positions_angstrom": [[-2.232, 2.665, -15.08], [-1.302, 9.084, -15.083], [-4.634, 7.45, -15.013], [-3.713, 13.927, -14.999], [0.987, 4.243, -14.945], [-2.313, 6.943, -14.17], [1.148, 8.264, -14.193], [-1.381, 13.097, -14.147], [0.096, 1.975, -14.134], [-4.699, 11.831, -14.025], [-3.006, 4.058, -13.167], [0.227, 5.666, -13.052], [-5.424, 8.939, -12.983], [-1.996, 10.068, -12.983], [-4.322, 14.528, -12.695], [0.399, 9.846, -12.591], [-6.009, 6.672, -12.47], [-0.704, 3.381, -12.375], [-3.262, 8.119, -12.272], [-1.911, 5.815, -12.133], [2.172, 4.737, -12.061], [0.367, 0.852, -12.095], [-4.105, 10.671, -12.055], [-1.136, 12.074, -12.013], [1.611, 7.455, -11.969], [-0.833, 8.08, -10.886], [2.148, 9.736, -10.338], [-6.248, 10.625, -10.248], [-1.963, 13.838, -9.974], [-2.077, 10.672, -9.809], [1.996, 6.034, -9.691], [-2.029, 5.625, -9.55], [0.081, 9.965, -8.493], [-0.032, 2.036, -8.451], [-4.161, 10.09, -8.484], [-3.917, 14.009, -8.319], [-4.1, 6.001, -8.227], [0.016, 5.959, -8.13], [-4.028, 3.932, -7.018], [-3.997, 8.107, -7.07], [-4.032, 11.985, -7.033], [0.068, 0.049, -7.083], [-0.013, 3.921, -6.955], [0.016, 8.074, -7.003], [-2.028, 11.981, -5.717], [-5.978, 8.024, -5.724], [-6.004, 11.993, -5.691], [2.056, 8.02, -5.739], [-2.033, 3.982, -5.699], [-2.001, 8.029, -5.732], [-2.001, 10.005, -4.164], [-6.003, 6.003, -4.164], [-6.003, 10.005, -4.164], [2.001, 6.003, -4.164], [-2.001, 2.001, -4.164], [-2.001, 6.003, -4.164], [0.0, 10.005, -2.616], [-4.002, 6.003, -2.616], [-4.002, 10.005, -2.616], [-4.002, 14.007, -2.616], [0.0, 2.001, -2.616], [0.0, 6.003, -2.616], [-4.002, 4.002, -1.308], [-4.002, 8.004, -1.308], [-4.002, 12.006, -1.308], [0.0, 0.0, -1.308], [0.0, 4.002, -1.308], [0.0, 8.004, -1.308], [-2.001, 12.006, 0.0], [-6.003, 8.004, 0.0], [-6.003, 12.006, 0.0], [2.001, 8.004, 0.0], [-2.001, 4.002, 0.0], [-2.001, 8.004, 0.0], [-2.001, 10.005, 1.549], [-6.003, 6.003, 1.549], [-6.003, 10.005, 1.549], [2.001, 6.003, 1.549], [-2.001, 2.001, 1.549], [-2.001, 6.003, 1.549], [0.0, 10.005, 3.098], [-4.002, 6.003, 3.098], [-4.002, 10.005, 3.098], [-4.002, 14.007, 3.098], [0.0, 2.001, 3.098], [0.0, 6.003, 3.098], [-4.002, 4.002, 4.406], [-4.002, 8.004, 4.406], [-4.002, 12.006, 4.406], [0.0, 0.0, 4.406], [0.0, 4.002, 4.406], [0.0, 8.004, 4.406], [-1.995, 12.0, 5.719], [-6.01, 7.99, 5.701], [-6.002, 12.019, 5.705], [2.003, 7.991, 5.7], [-1.998, 4.004, 5.716], [-2.005, 7.994, 5.719], [-6.002, 10.003, 7.226], [1.997, 9.991, 7.244], [-2.022, 14.005, 7.272], [-2.002, 9.996, 7.275], [2.0, 6.011, 7.275], [-1.991, 5.998, 7.29], [0.008, 2.008, 8.769], [-4.018, 6.014, 8.804], [-4.032, 10.064, 8.798], [0.019, 9.891, 8.815], [-4.022, 14.008, 8.848], [0.021, 5.99, 8.859], [-0.096, 11.932, 10.005], [-3.907, 8.072, 10.078], [-7.957, 8.045, 10.09], [-0.002, 3.964, 10.121], [-4.138, 12.033, 10.205], [0.058, 7.928, 10.263], [-2.107, 4.063, 11.263], [-5.903, 8.012, 11.343], [-2.084, 11.803, 11.368], [-1.977, 8.092, 11.531], [2.2, 8.016, 11.555], [1.832, 3.997, 11.633], [-5.626, 5.862, 12.658], [1.818, 10.184, 12.896], [-2.439, 5.985, 12.894], [-5.971, 9.854, 13.108], [-1.982, 10.078, 13.352], [0.602, 5.272, 13.674], [3.423, 7.142, 13.714], [-0.628, 12.186, 14.928], [0.308, 9.684, 15.056], [-0.654, 3.203, 15.072], [-3.026, 8.028, 15.046], [-6.308, 6.333, 15.178], [-5.115, 12.903, 15.246], [-4.3, 10.338, 15.212], [-7.244, 8.911, 15.395], [-1.774, 5.677, 15.461], [1.333, 7.154, 15.549], [-2.854, 12.112, 15.76], [2.425, 9.254, 16.038], [1.517, 3.134, 16.096], [-0.903, 7.924, 16.09], [-4.125, 6.244, 16.125], [-0.399, 10.846, 17.016], [-3.523, 9.019, 17.126], [-1.068, 4.171, 17.186], [-6.708, 7.391, 17.242], [2.164, 5.773, 17.292], [-5.815, 9.685, 18.026], [-2.659, 11.263, 18.014], [-0.254, 6.46, 18.042], [2.995, 8.095, 18.082], [-3.383, 4.902, 18.053], [0.965, 4.08, 18.604], [-1.422, 8.887, 18.438], [-3.842, 13.71, 18.688], [-2.279, 2.47, 18.469], [-4.602, 7.298, 18.568], [0.082, 1.857, 19.332], [-2.288, 6.669, 19.364], [-4.698, 11.447, 19.38], [0.885, 8.222, 19.308], [-1.516, 13.027, 19.275], [0.198, 5.594, 20.337], [-2.209, 10.356, 20.294], [3.419, 7.171, 20.386], [-2.952, 3.934, 20.299], [-5.377, 8.8, 20.319], [-0.614, 3.334, 21.169], [-3.045, 8.115, 21.182], [-5.462, 12.894, 21.246], [0.134, 9.708, 21.086], [-6.23, 6.517, 21.14], [-1.877, 5.696, 21.676], [-4.259, 10.495, 21.706], [1.339, 7.303, 21.646], [-1.059, 12.109, 21.58], [-7.434, 8.928, 21.636], [1.435, 3.147, 22.57], [-0.959, 7.949, 22.464], [-3.353, 12.76, 22.506], [2.196, 9.611, 22.422], [-4.209, 6.391, 22.488], [-1.128, 4.194, 23.478], [-3.516, 8.988, 23.529], [2.106, 5.836, 23.55], [-0.38, 10.667, 23.419], [-6.733, 7.462, 23.452], [-5.787, 9.703, 24.438], [-0.246, 6.44, 24.297], [-2.722, 11.245, 24.314], [2.985, 8.128, 24.098], [-3.448, 4.883, 24.21]]}, "structure_relaxed_in_r2scan": {"lattice_angstrom": [[4.002, 8.004, 0.0], [-8.004, 8.004, 0.0], [-0.059, -0.247, 39.659]], "species": ["Pt", "Pt", "Pt", "Pt", "Pt", "Si", "Si", "Si", "Si", "Si", "Si", "Si", "Si", "Si", "Si", "Pt", "Pt", "Pt", "Pt", "Pt", "Pt", "Pt", "Pt", "Pt", "Pt", "In", "In", "In", "In", "In", "In", "In", "P", "P", "P", "P", "P", "P", "Ga", "Ga", "Ga", "Ga", "Ga", "Ga", "P", "P", "P", "P", "P", "P", "In", "In", "In", "In", "In", "In", "P", "P", "P", "P", "P", "P", "Ga", "Ga", "Ga", "Ga", "Ga", "Ga", "P", "P", "P", "P", "P", "P", "In", "In", "In", "In", "In", "In", "P", "P", "P", "P", "P", "P", "Ga", "Ga", "Ga", "Ga", "Ga", "Ga", "P", "P", "P", "P", "P", "P", "In", "In", "In", "In", "In", "In", "P", "P", "P", "P", "P", "P", "Ga", "Ga", "Ga", "Ga", "Ga", "Ga", "P", "P", "P", "P", "P", "P", "In", "In", "In", "In", "In", "In", "In", "Pt", "Pt", "Pt", "Pt", "Pt", "Pt", "Pt", "Pt", "Pt", "Pt", "Si", "Si", "Si", "Si", "Si", "Si", "Si", "Si", "Si", "Si", "Pt", "Pt", "Pt", "Pt", "Pt", "Pt", "Pt", "Pt", "Pt", "Pt", "Si", "Si", "Si", "Si", "Si", "Si", "Si", "Si", "Si", "Si", "Pt", "Pt", "Pt", "Pt", "Pt", "Pt", "Pt", "Pt", "Pt", "Pt", "Si", "Si", "Si", "Si", "Si", "Si", "Si", "Si", "Si", "Si", "Pt", "Pt", "Pt", "Pt", "Pt"], "cartesian_positions_angstrom": [[-2.249, 2.729, -15.045], [-1.376, 9.143, -14.998], [-4.66, 7.527, -14.98], [-3.747, 14.002, -14.955], [0.95, 4.317, -14.871], [-2.283, 6.855, -14.212], [1.128, 8.252, -14.189], [-1.401, 13.084, -14.171], [0.113, 1.991, -14.126], [-4.698, 11.88, -14.041], [-3.031, 4.08, -13.176], [0.228, 5.635, -12.95], [-5.458, 8.959, -13.028], [-1.996, 10.091, -12.886], [-4.348, 14.541, -12.654], [0.381, 9.856, -12.6], [-6.026, 6.678, -12.526], [-0.733, 3.355, -12.379], [-3.268, 8.138, -12.403], [-1.943, 5.806, -12.125], [2.207, 4.75, -11.961], [0.359, 0.846, -12.089], [-4.144, 10.684, -12.077], [-1.125, 12.112, -12.001], [1.566, 7.45, -11.97], [-0.88, 8.066, -10.927], [2.114, 9.734, -10.322], [-6.224, 10.652, -10.175], [-1.984, 13.87, -10.006], [-2.042, 10.722, -9.791], [1.985, 6.145, -9.647], [-2.014, 5.591, -9.54], [0.089, 9.984, -8.479], [-0.042, 2.037, -8.452], [-4.132, 10.08, -8.487], [-3.909, 14.032, -8.31], [-4.105, 5.995, -8.245], [0.01, 5.972, -8.101], [-4.048, 3.943, -7.009], [-3.993, 8.084, -7.076], [-4.043, 11.995, -7.049], [0.079, 0.057, -7.07], [-0.015, 3.924, -6.946], [0.011, 8.083, -6.986], [-2.049, 11.98, -5.719], [-5.97, 8.023, -5.722], [-6.002, 11.989, -5.692], [2.057, 8.016, -5.739], [-2.039, 3.983, -5.702], [-2.008, 8.029, -5.729], [-2.001, 10.005, -4.164], [-6.003, 6.003, -4.164], [-6.003, 10.005, -4.164], [2.001, 6.003, -4.164], [-2.001, 2.001, -4.164], [-2.001, 6.003, -4.164], [0.0, 10.005, -2.616], [-4.002, 6.003, -2.616], [-4.002, 10.005, -2.616], [-4.002, 14.007, -2.616], [0.0, 2.001, -2.616], [0.0, 6.003, -2.616], [-4.002, 4.002, -1.308], [-4.002, 8.004, -1.308], [-4.002, 12.006, -1.308], [0.0, 0.0, -1.308], [0.0, 4.002, -1.308], [0.0, 8.004, -1.308], [-2.001, 12.006, 0.0], [-6.003, 8.004, 0.0], [-6.003, 12.006, 0.0], [2.001, 8.004, 0.0], [-2.001, 4.002, 0.0], [-2.001, 8.004, 0.0], [-2.001, 10.005, 1.549], [-6.003, 6.003, 1.549], [-6.003, 10.005, 1.549], [2.001, 6.003, 1.549], [-2.001, 2.001, 1.549], [-2.001, 6.003, 1.549], [0.0, 10.005, 3.098], [-4.002, 6.003, 3.098], [-4.002, 10.005, 3.098], [-4.002, 14.007, 3.098], [0.0, 2.001, 3.098], [0.0, 6.003, 3.098], [-4.002, 4.002, 4.406], [-4.002, 8.004, 4.406], [-4.002, 12.006, 4.406], [0.0, 0.0, 4.406], [0.0, 4.002, 4.406], [0.0, 8.004, 4.406], [-1.994, 11.993, 5.722], [-6.011, 7.998, 5.703], [-6.004, 12.025, 5.711], [2.004, 7.998, 5.702], [-1.999, 4.002, 5.724], [-2.006, 7.989, 5.721], [-5.995, 10.007, 7.234], [2.002, 9.99, 7.258], [-2.027, 14.007, 7.265], [-2.009, 9.988, 7.284], [2.004, 6.019, 7.282], [-1.99, 5.996, 7.3], [0.017, 2.019, 8.781], [-4.029, 6.009, 8.803], [-4.03, 10.051, 8.818], [0.012, 9.878, 8.824], [-4.016, 14.022, 8.854], [0.027, 5.998, 8.869], [-0.096, 11.925, 9.999], [-3.921, 8.052, 10.096], [-7.96, 8.054, 10.1], [0.009, 3.975, 10.137], [-4.147, 12.038, 10.195], [0.053, 7.929, 10.288], [-2.104, 4.066, 11.243], [-5.918, 8.034, 11.366], [-2.089, 11.801, 11.346], [-1.998, 8.061, 11.55], [2.201, 8.009, 11.572], [1.856, 4.022, 11.656], [-5.575, 5.863, 12.624], [1.883, 10.198, 12.885], [-2.485, 5.937, 12.925], [-5.968, 9.889, 13.142], [-1.958, 10.057, 13.305], [0.536, 5.295, 13.66], [3.43, 7.147, 13.724], [-0.602, 12.17, 14.812], [0.294, 9.668, 15.049], [-0.647, 3.188, 15.041], [-2.999, 8.026, 15.062], [-6.292, 6.32, 15.157], [-5.107, 12.879, 15.217], [-4.297, 10.318, 15.297], [-7.206, 8.9, 15.436], [-1.776, 5.654, 15.515], [1.341, 7.125, 15.562], [-2.806, 12.083, 15.66], [2.438, 9.218, 15.926], [1.491, 3.153, 16.089], [-0.886, 7.917, 16.082], [-4.11, 6.192, 16.064], [-0.38, 10.888, 16.995], [-3.486, 8.964, 17.167], [-1.041, 4.085, 17.197], [-6.648, 7.355, 17.24], [2.185, 5.741, 17.28], [-5.81, 9.722, 17.962], [-2.682, 11.283, 17.934], [-0.264, 6.478, 17.973], [2.978, 8.142, 17.996], [-3.384, 4.956, 18.004], [0.981, 4.119, 18.671], [-1.43, 8.92, 18.554], [-3.841, 13.748, 18.693], [-2.292, 2.535, 18.626], [-4.607, 7.341, 18.642], [0.11, 1.828, 19.272], [-2.246, 6.636, 19.338], [-4.676, 11.416, 19.33], [0.912, 8.204, 19.236], [-1.492, 12.989, 19.202], [0.17, 5.646, 20.306], [-2.26, 10.426, 20.261], [3.404, 7.253, 20.334], [-3.004, 4.047, 20.305], [-5.404, 8.856, 20.287], [-0.616, 3.31, 21.035], [-3.014, 8.125, 21.052], [-5.428, 12.889, 21.101], [0.152, 9.697, 20.968], [-6.198, 6.519, 20.977], [-1.849, 5.697, 21.703], [-4.287, 10.468, 21.708], [1.361, 7.282, 21.644], [-1.09, 12.085, 21.595], [-7.408, 8.927, 21.651], [1.393, 3.238, 22.464], [-0.975, 8.035, 22.371], [-3.38, 12.871, 22.387], [2.18, 9.642, 22.323], [-4.22, 6.45, 22.364], [-1.109, 4.171, 23.396], [-3.497, 8.972, 23.448], [2.11, 5.809, 23.472], [-0.359, 10.597, 23.335], [-6.707, 7.41, 23.343], [-5.811, 9.75, 24.227], [-0.24, 6.499, 24.056], [-2.73, 11.304, 24.066], [2.984, 8.153, 23.99], [-3.496, 4.903, 24.006]]}}], "notes_on_the_results": {"notes": ["the search could add or remove atoms at the chemical potentials given, as if from a reservoir, and the interface energy includes what that gained; had the two crystals been their only source, with pure elements left over or the alloy's proportions shifted, the same cells would give 1.41 J/m², or less if those elements reacted in turn", "along (001) this ordered alloy is a stack of pure planes, and the search tried only three of each face's four endings, so which parent compound's layer meets the contact, and a surplus of up to a plane, may come from that limit or from only a slight preference"]}, "run_times": ["structure search with the learned potential PET-MAD, 5 runs (120 to 214 atoms): 681 to 1,322 s each on 16 vCPUs (AMD EPYC).", "r²SCAN relaxation in our DFT code, 4 runs (120 to 214 atoms): 144 to 502 s each on 16 vCPUs (AMD EPYC, Intel Xeon).", "r²SCAN single point in our DFT code (136 atoms): 759 s on 16 vCPUs (Intel Xeon).", "r²SCAN single point in our DFT code, 2 runs (194 to 214 atoms): 209 to 301 s each on 60 vCPUs (AMD EPYC, Intel Xeon).", "r²SCAN single point in our DFT code (120 atoms): 125 s on 16 vCPUs (AMD EPYC)."]}